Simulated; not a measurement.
{"material": "amorphous SiO₂/largely crystalline HfO₂ with an oxide layer of 50% Ca and 50% Sr", "family": "dipole layers between amorphous silica and largely crystalline hafnia", "design": {"dopant": "Sr", "codopant": "Ca", "share": 50}, "added_cations_1e14_per_cm2": {"Ca": 3.63, "Sr": 3.63}, "method": "Learned potentials made this structure. NEP89 quenched the two films, and PET-MAD relaxed them, and then, with every mass set to 25 u, melted the middle of the stack at 5000 K, held it at 3200 K for 4.5 ps, cooled it to 1400 K in 9 ps and then to 100 K, and relaxed it. r²SCAN at 500 eV (PAW, Γ point, dipole correction) then relaxed it for up to 12 steps, towards 0.12 eV/Å. Atoms tagged 0 stayed where the potentials put them, and those tagged 2 moved as one body. The undoped stacks' and crystalline oxides' values were calculated beforehand in the DFT code, with the same PAW files. A threshold shift is the vacuum step of a blank, which is the same stack with a layer of HfO₂, less this stack's.", "check_against_measurements": "This method missed its check: for six elements, differences between mean shifts were 0.32 V off, where 0.25 was allowed and predicting no change gives 0.44. That supports a large change's direction, and not its size. The other quantities are unchecked. No measured shift was compared for Ca. Measured with Sr alone, in other stacks: the most negative of five caps of unknown dose (Kirsch et al., Applied Physics Letters, 2008), whose shifts were 0.25 to 0.6 V in size (Sivasubramani et al., VLSI Symposium 2007).", "limits": "There is no silicon channel, gate metal or fixed charge, and the layer was put at the interface by hand. The potentials have no explicit long-range electrostatics. PET-MAD's energies favour large dipoles more than r²SCAN's do, so it probably exaggerates differences between layers. The slab's free faces can set its gap. The melt's height is fixed by an assumed volume for each oxide, which the added thickness mostly repeats.", "note": "This is one small glass. Its step scatters from glass to glass by 0.6 to 1.2 V, depending on the layer, so only the mean of many is a prediction. A state's shares are as the DFT code divides it among the atoms, and another division would give other shares.", "zero_of_the_shifts": "The blank only adds HfO₂ to HfO₂, which should shift nothing, yet its vacuum step lies 0.26 ± 0.05 V from that of the stack with no layer, for an unknown cause. So the zero of these shifts is unsure by about that much, and those from the blank were mostly more negative than the measured ones.", "threshold_shift_of_all_cells_V": {"mean": -1.178, "standard_error": 0.075, "cells": 127, "mean_from_the_stack_with_no_layer": -0.917}, "r2SCAN": {"vacuum_step_hafnia_less_silica_eV": -1.004, "slab_gap_eV": 4.519, "highest_filled_state_shares": {"O": 0.95, "Si": 0.0, "Hf": 0.05, "Ca": 0.0, "Sr": 0.0}, "lowest_empty_state_shares": {"O": 0.39, "Si": 0.0, "Hf": 0.61, "Ca": 0.0, "Sr": 0.0}, "threshold_shift_V": -0.167, "largest_force_left_eV_per_angstrom": 0.047, "dopants": {"Ca": {"effective_coordination_number": 5.03, "oxygen_bond_angstrom": 2.329, "share_of_its_oxygens_on_Si": 0.47, "share_of_its_oxygens_on_Hf": 0.53}, "Sr": {"effective_coordination_number": 4.89, "oxygen_bond_angstrom": 2.516, "share_of_its_oxygens_on_Si": 0.53, "share_of_its_oxygens_on_Hf": 0.58}}, "Si_O_Si_bridges": 42, "oxygens_on_one_Si": 12, "O_O_bonds": 0}, "structure_from_the_learned_potentials": {"cell_angstrom": [10.5, 10.5, 29.0], "elements": "O O O O O Si Si O O O O O O O Si O O Si O O O Si Si Si Si O O Si O O O Si O Si O O O O O O O Si O O O Si O Si O O Si Si O O Si O Si O O Si Si O O O Si O Si O O Si O Si Hf Hf Hf Hf Hf O O O O Hf O O Hf O Hf Hf Hf O O O O Hf O Hf O O O O O O O O O O O O O O O Hf Hf O Hf O Hf O O O Hf O Hf O O O O Hf O Hf O Hf Hf Hf O O O O O O O O O Hf O O O O O Ca O Sr Ca Ca Ca Sr Sr Sr O O", "tags": "1110111100111110000111101000101100000110110110000100000100101100011000012121212121222121221112221112222122112112122122121111221111112122122122111111111111111111", "positions_angstrom": [[5.688, 8.907, 14.959], [2.312, 8.714, 10.975], [2.245, 4.614, 10.235], [6.349, 4.383, 5.932], [6.772, 8.888, 9.522], [6.718, 8.499, 16.102], [2.644, 3.988, 11.691], [3.278, 8.247, 13.366], [3.03, 7.819, 6.284], [0.044, 4.913, 8.662], [10.346, 0.384, 10.15], [5.399, 5.651, 13.825], [7.889, 0.369, 10.732], [8.606, 5.202, 10.305], [2.525, 9.343, 12.49], [4.617, 9.996, 6.453], [5.6, 1.878, 5.938], [1.66, 4.864, 8.719], [2.139, 3.711, 7.686], [1.739, 4.51, 12.911], [7.5, 8.467, 12.054], [5.666, 4.618, 12.641], [2.502, 9.336, 9.49], [7.954, 4.515, 6.196], [7.054, 5.073, 10.079], [3.749, 8.804, 8.633], [10.024, 2.492, 7.618], [2.183, 3.877, 6.066], [6.555, 3.493, 9.891], [4.959, 3.397, 8.012], [1.282, 9.961, 13.307], [8.287, 2.959, 13.515], [3.728, 3.622, 5.636], [8.817, 10.15, 6.332], [9.662, 0.844, 5.601], [1.021, 2.878, 5.47], [1.15, 9.013, 8.631], [6.381, 5.546, 11.531], [6.397, 6.234, 9.141], [2.187, 6.271, 8.124], [6.717, 3.406, 13.075], [3.308, 1.231, 10.96], [5.723, 0.973, 8.411], [9.301, 8.589, 10.127], [2.674, 0.437, 9.713], [6.803, 7.678, 8.483], [1.872, 5.429, 5.657], [10.202, 9.527, 9.115], [5.679, 7.827, 7.314], [3.557, 0.186, 12.214], [5.149, 3.364, 6.384], [10.038, 2.383, 5.99], [9.385, 9.998, 7.834], [8.171, 4.303, 7.812], [5.798, 0.552, 6.829], [4.22, 4.105, 12.07], [9.48, 3.697, 8.56], [8.848, 3.365, 5.45], [9.054, 1.943, 12.389], [4.233, 8.568, 7.119], [7.844, 9.233, 10.706], [9.216, 2.734, 9.887], [7.244, 10.468, 6.449], [8.555, 5.945, 5.68], [9.135, 7.288, 6.399], [2.343, 2.357, 11.654], [5.529, 2.44, 9.182], [8.223, 7.359, 7.758], [0.26, 7.228, 6.577], [1.817, 6.752, 6.612], [8.934, 8.699, 5.598], [9.177, 1.397, 10.786], [1.028, 1.26, 23.114], [5.062, 4.878, 19.351], [3.623, 3.011, 22.029], [10.404, 8.239, 19.308], [8.871, 6.51, 22.006], [0.196, 6.703, 14.109], [2.507, 4.759, 21.733], [6.618, 4.537, 18.045], [7.752, 4.761, 21.721], [2.269, 3.304, 16.939], [4.994, 3.015, 23.502], [7.436, 10.005, 23.539], [6.288, 1.259, 23.125], [6.347, 9.972, 19.771], [3.624, 6.512, 22.026], [0.614, 4.858, 14.506], [8.869, 10.01, 22.005], [2.18, 3.008, 23.55], [3.772, 2.697, 15.717], [9.025, 6.453, 19.892], [7.845, 9.724, 16.122], [6.288, 4.76, 23.122], [10.238, 3.01, 23.481], [1.033, 4.758, 23.116], [9.247, 4.274, 13.717], [4.118, 0.62, 17.65], [1.047, 6.589, 19.654], [5.033, 1.267, 21.544], [5.034, 8.261, 21.542], [7.437, 6.511, 23.537], [2.179, 6.511, 23.542], [3.774, 9.996, 19.904], [7.753, 8.26, 21.718], [10.28, 1.264, 21.524], [8.077, 2.204, 14.956], [9.457, 2.985, 19.742], [10.281, 8.264, 21.526], [1.526, 4.395, 18.553], [4.363, 2.987, 19.779], [6.29, 8.258, 23.121], [7.818, 6.369, 18.111], [7.436, 3.012, 23.539], [1.032, 8.262, 23.113], [3.764, 6.488, 19.852], [3.622, 10.014, 22.025], [4.992, 10.014, 23.497], [8.777, 8.229, 18.108], [2.178, 10.011, 23.546], [2.46, 9.995, 17.819], [9.276, 5.016, 17.718], [5.076, 1.086, 19.345], [6.263, 6.677, 19.384], [10.239, 6.512, 23.48], [4.992, 6.512, 23.502], [1.587, 1.701, 18.147], [5.027, 8.337, 19.36], [1.829, 10.29, 15.976], [2.352, 6.418, 18.114], [3.568, 8.164, 17.886], [10.34, 4.854, 19.438], [8.87, 3.011, 22.006], [0.023, 1.182, 19.342], [2.505, 1.263, 21.731], [10.281, 4.759, 21.528], [6.658, 1.387, 18.023], [2.508, 8.264, 21.732], [5.031, 4.765, 21.543], [1.088, 9.916, 19.348], [10.236, 10.016, 23.479], [7.752, 1.26, 21.727], [9.129, 10.072, 19.894], [7.784, 10.098, 18.302], [7.136, 6.92, 16.221], [9.348, 0.951, 17.729], [3.877, 4.956, 17.722], [1.083, 7.997, 17.526], [4.603, 1.995, 10.431], [5.474, 7.786, 13.052], [0.937, 2.883, 15.464], [9.841, 0.442, 15.368], [1.673, 8.11, 15.06], [2.316, 1.42, 14.257], [8.246, 2.968, 17.498], [5.359, 4.731, 15.91], [9.144, 6.546, 12.158], [5.634, 0.851, 15.773], [1.842, 5.39, 16.122], [6.146, 8.83, 17.624]]}, "structure_after_r2SCAN": {"cell_angstrom": [10.5, 10.5, 29.0], "elements": "O O O O O Si Si O O O O O O O Si O O Si O O O Si Si Si Si O O Si O O O Si O Si O O O O O O O Si O O O Si O Si O O Si Si O O Si O Si O O Si Si O O O Si O Si O O Si O Si Hf Hf Hf Hf Hf O O O O Hf O O Hf O Hf Hf Hf O O O O Hf O Hf O O O O O O O O O O O O O O O Hf Hf O Hf O Hf O O O Hf O Hf O O O O Hf O Hf O Hf Hf Hf O O O O O O O O O Hf O O O O O Ca O Sr Ca Ca Ca Sr Sr Sr O O", "tags": "1110111100111110000111101000101100000110110110000100000100101100011000012121212121222121221112221112222122112112122122121111221111112122122122111111111111111111", "positions_angstrom": [[6.044, 8.632, 14.622], [2.345, 8.641, 10.885], [2.24, 4.595, 10.216], [6.349, 4.383, 5.932], [6.777, 8.869, 9.539], [7.199, 8.2, 15.621], [2.629, 3.948, 11.665], [3.399, 8.197, 13.205], [3.03, 7.819, 6.284], [0.044, 4.913, 8.662], [10.378, 0.379, 10.118], [5.36, 5.508, 13.784], [7.922, 0.326, 10.721], [8.606, 5.194, 10.335], [2.585, 9.27, 12.371], [4.617, 9.996, 6.453], [5.6, 1.878, 5.938], [1.66, 4.864, 8.719], [2.139, 3.711, 7.686], [1.739, 4.494, 12.865], [7.583, 8.399, 12.037], [5.647, 4.548, 12.554], [2.498, 9.341, 9.45], [7.954, 4.515, 6.196], [7.063, 5.074, 10.06], [3.749, 8.804, 8.633], [10.024, 2.492, 7.618], [2.183, 3.877, 6.066], [6.57, 3.489, 9.876], [4.959, 3.397, 8.012], [1.298, 9.867, 13.11], [8.365, 2.912, 13.392], [3.728, 3.622, 5.636], [8.817, 10.15, 6.332], [9.662, 0.844, 5.601], [1.021, 2.878, 5.47], [1.15, 9.013, 8.631], [6.332, 5.546, 11.485], [6.406, 6.222, 9.114], [2.187, 6.271, 8.124], [6.788, 3.379, 12.962], [3.318, 1.209, 10.895], [5.723, 0.973, 8.411], [9.327, 8.571, 10.103], [2.658, 0.442, 9.651], [6.803, 7.678, 8.483], [1.872, 5.429, 5.657], [10.202, 9.527, 9.115], [5.679, 7.827, 7.314], [3.603, 0.126, 12.103], [5.149, 3.364, 6.384], [10.038, 2.383, 5.99], [9.385, 9.998, 7.834], [8.171, 4.303, 7.812], [5.798, 0.552, 6.829], [4.224, 4.04, 11.96], [9.48, 3.697, 8.56], [8.848, 3.365, 5.45], [9.145, 1.887, 12.319], [4.233, 8.568, 7.119], [7.885, 9.187, 10.7], [9.195, 2.719, 9.865], [7.244, 10.468, 6.449], [8.555, 5.945, 5.68], [9.135, 7.288, 6.399], [2.348, 2.313, 11.602], [5.542, 2.44, 9.174], [8.223, 7.359, 7.758], [0.26, 7.228, 6.577], [1.817, 6.752, 6.612], [8.934, 8.699, 5.598], [9.201, 1.364, 10.728], [1.591, 0.961, 22.618], [5.64, 4.59, 18.876], [4.186, 2.712, 21.533], [10.943, 7.977, 18.845], [9.434, 6.212, 21.51], [0.286, 6.564, 14.142], [3.069, 4.46, 21.238], [7.232, 4.242, 17.633], [8.314, 4.462, 21.225], [2.788, 3.068, 16.63], [5.556, 2.716, 23.007], [7.998, 9.706, 23.043], [6.85, 0.96, 22.629], [6.908, 9.669, 19.29], [4.186, 6.213, 21.53], [0.72, 4.737, 14.575], [9.432, 9.711, 21.509], [2.743, 2.709, 23.054], [4.186, 2.419, 15.321], [9.552, 6.146, 19.372], [8.302, 9.444, 15.591], [6.851, 4.461, 22.627], [10.801, 2.711, 22.985], [1.595, 4.459, 22.62], [9.314, 4.192, 13.684], [4.675, 0.318, 17.184], [1.569, 6.313, 19.195], [5.596, 0.968, 21.048], [5.596, 7.962, 21.046], [8.0, 6.212, 23.041], [2.741, 6.212, 23.047], [4.33, 9.704, 19.418], [8.315, 7.961, 21.222], [10.843, 0.965, 21.028], [8.138, 2.096, 14.785], [9.991, 2.709, 19.235], [10.844, 7.965, 21.03], [2.14, 4.109, 18.264], [4.939, 2.695, 19.278], [6.852, 7.959, 22.625], [8.38, 6.107, 17.575], [7.999, 2.713, 23.043], [1.595, 7.962, 22.618], [4.343, 6.188, 19.381], [4.184, 9.715, 21.53], [5.555, 9.715, 23.002], [9.358, 7.946, 17.585], [2.74, 9.712, 23.051], [3.004, 9.711, 17.434], [9.902, 4.767, 17.11], [5.64, 0.791, 18.859], [6.833, 6.388, 18.871], [10.802, 6.213, 22.984], [5.555, 6.213, 23.006], [2.176, 1.443, 17.79], [5.601, 8.039, 18.883], [2.278, 10.066, 15.642], [2.932, 6.16, 17.713], [4.138, 7.881, 17.431], [10.88, 4.58, 18.946], [9.432, 2.712, 21.51], [0.555, 0.892, 18.864], [3.068, 0.964, 21.235], [10.843, 4.46, 21.032], [7.206, 1.085, 17.561], [3.07, 7.965, 21.237], [5.594, 4.466, 21.047], [1.628, 9.656, 18.953], [10.799, 9.717, 22.984], [8.314, 0.961, 21.232], [9.66, 9.775, 19.401], [8.324, 9.799, 17.808], [7.693, 6.641, 15.675], [9.899, 0.642, 17.236], [4.439, 4.641, 17.246], [1.67, 7.795, 17.171], [4.633, 1.964, 10.418], [5.515, 7.567, 12.809], [1.29, 2.721, 15.285], [10.172, 0.24, 14.807], [1.936, 7.84, 14.901], [2.648, 1.242, 14.092], [8.786, 2.66, 17.088], [6.011, 4.162, 15.522], [9.222, 6.465, 12.256], [6.079, 0.54, 15.292], [2.222, 5.251, 15.886], [6.735, 8.478, 17.178]]}, "run_times": ["melt and quench of 2 cells with the learned potential PET-MAD, 64 runs (160 atoms): 1,929 to 5,325 s each on 4 vCPUs (AMD EPYC, Intel Xeon).", "r²SCAN relaxation, 127 runs (160 atoms): 106 to 887 s each on 16 vCPUs (AMD EPYC, Intel Xeon).", "HSE06 single point, 4 runs (160 atoms): 398 to 723 s each on 16 vCPUs (AMD EPYC, Intel Xeon)."]}